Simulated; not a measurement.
{"formula": "KPbCeBr6", "space_group": "P-31c", "property": "band gap", "method": {"name": "HSE06, without phonons or spin–orbit coupling", "program": "dft", "known_error": "We have no test on such magnets, and in our tests on 44 magnetic insulators of 3d metals HSE06 missed the measured gap by 0.7 eV on average."}, "notes": ["Spin–orbit coupling, which is left out, may narrow this gap.", "In our tests on 186 insulators with lead, it took 0.3 eV off the gap in the median, and up to 1.4.", "The remaining notes are on the crystal's structure and ground state.", "r²SCAN+U can choose the wrong magnetic order, or give one to a crystal that really has none."], "caution": "The crystal's structure or ground state is in some doubt; see the notes after the results.", "values": {"band_gap_eV": 4.83, "gap_type": "direct", "valence_top_at": "M", "conduction_bottom_at": "M", "least_direct_gap_eV": 4.83, "band_gap_with_spin_orbit_eV": null, "sizes_of_the_largest_moments_within_atomic_spheres_μB": {"Ce": 0.99}}, "structure": {"cell": {"a": 7.718, "c": 13.888}, "sites": [["K", "2b", 0, 0, 0], ["Pb", "2c", "1/3", "2/3", 0.25], ["Ce", "2d", "2/3", "1/3", 0.25], ["Br", "12i", 0.0107, 0.3662, 0.6301]], "relaxed_in": "r²SCAN+U (U = 1 eV on Ce)", "starting_structure": "a calculated one from the Alexandria database"}, "ground_state": {"method": "r²SCAN+U", "program": "dft", "energy_above_hull_meV_per_atom": 20, "band_gap_eV": 2.16, "band_gap_with_spin_orbit_eV": 2.07, "magnetic_order": "ferromagnetic", "kind_of_order_is_decided_in_this_method": false}, "notes_on_the_results": {"notes": ["Both edges belong to the majority spin.", "HSE06 with spin–orbit coupling isn't set up here for magnets. The change that the coupling makes in r²SCAN+U would leave a gap of 4.75 eV, but what it does to this partly filled shell there needn't hold in HSE06.", "The remaining notes are on the crystal's structure and ground state.", "The magnetic order is undecided, since the lowest states are too close to rank with confidence. The spins lie 7.7 Å or more apart and hardly couple, so they would be paramagnetic at all but the lowest temperatures."]}, "run_times": {"this_property": ["HSE06 single point with band energies (18 atoms, 12 k-points, bands at 2 k-points, spin-polarised): 4.4 min on 16 vCPUs (Intel Xeon)."]}}